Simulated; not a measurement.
{"formula": "Y3InO6", "space_group": "Cmc2_1", "property": "second-order optical susceptibility", "method": {"name": "r²SCAN perturbation theory to third order, for the electrons at low frequency with the ions held", "program": "The DFT code, with our own scripts for the figures over directions", "known_error": "In our tests on 17 crystals with gaps over 1.5 eV in r²SCAN, a main entry was typically 15% from the one measured with infrared light and at worst 3 times it, in NaNO₂, and small entries were far rougher."}, "notes": ["The response has local fields but no excitons, and keeps r²SCAN's own gap, which is about 3.1 eV on its k-mesh, though a mesh can miss the band edges.", "d is half of χ⁽²⁾, in Voigt's notation with x, y and z along a, b and c. Symmetry, and Kleinman's at low frequency, gives the entries that aren't listed, and all change sign in the inverted crystal.", "A powder's d is Kurtz and Perry's root mean square over orientations, which ignores phase matching. The largest d is a size, without its sign.", "Miller's ratio is the powder's d over the cube of the mean linear susceptibility.", "A direction in square brackets is a lattice vector's.", "The remaining notes are on the crystal's structure and ground state.", "The gap in r²SCAN is typically 20 to 30% too narrow, by our tests."], "values": {"powder_d_pm_per_V": 0.79, "largest_d_with_pump_and_harmonic_polarised_alike_pm_per_V": 1.34, "light_polarised_for_that_d": "along [012]", "d_pm_per_V": {"d33": -1.01, "d32": -0.92, "d31": 0.18}, "refractive_indices_for_light_polarised": {"along a": 1.991, "along b": 2.021, "along c": 2.079}, "miller_ratio_pm_per_V": 0.026}, "structure": {"cell": {"a": 8.9, "b": 11.124, "c": 5.56}, "sites": [["Y", "4a", 0, 0.1009, 0], ["Y", "8b", 0.1969, 0.3927, 0.0539], ["In", "4a", 0, 0.3209, 0.5692], ["O", "4a", 0, 0.2806, 0.2146], ["O", "4a", 0, 0.4756, 0.7862], ["O", "8b", 0.1608, 0.0187, 0.2756], ["O", "8b", 0.1637, 0.2349, 0.7743]], "relaxed_in": "r²SCAN", "starting_structure": "a calculated one from the Alexandria database"}, "ground_state": {"method": "r²SCAN", "program": "dft", "energy_above_hull_meV_per_atom": 57, "magnetic_order": "none"}, "notes_on_the_results": {"notes": ["The remaining notes are on the crystal's structure and ground state.", "Another structure of this formula, one built by analogy in space group R-3, lies 49 meV per atom below the crystal."]}, "run_times": {"this_property": ["r²SCAN DFPT Raman tensors and χ⁽²⁾ with their ground state (20 atoms, 3×3×3 k-mesh, 80-point k-mesh for the density and further k-points of its own for the field's response): 2.9 min on 16 vCPUs (AMD EPYC)."]}}